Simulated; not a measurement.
{"material": "amorphous SiO₂/largely crystalline HfO₂ with an oxide layer of 50% Ca and 50% Sc", "family": "dipole layers between amorphous silica and largely crystalline hafnia", "design": {"dopant": "Sc", "codopant": "Ca", "share": 50}, "added_cations_1e14_per_cm2": {"Ca": 3.63, "Sc": 3.63}, "method": "Learned potentials made this structure. NEP89 quenched the two films, and PET-MAD relaxed them, and then, with every mass set to 25 u, melted the middle of the stack at 5000 K, held it at 3200 K for 4.5 ps, cooled it to 1400 K in 9 ps and then to 100 K, and relaxed it. r²SCAN at 500 eV (PAW, Γ point, dipole correction) then relaxed it for up to 12 steps, towards 0.12 eV/Å. Atoms tagged 0 stayed where the potentials put them, and those tagged 2 moved as one body. The undoped stacks' and crystalline oxides' values were calculated beforehand in the DFT code, with the same PAW files. A threshold shift is the vacuum step of a blank, which is the same stack with a layer of HfO₂, less this stack's.", "check_against_measurements": "This method missed its check: for six elements, differences between mean shifts were 0.32 V off, where 0.25 was allowed and predicting no change gives 0.44. That supports a large change's direction, and not its size. The other quantities are unchecked. No measured shift was compared for Ca. Measured with Sc alone, in other stacks: −0.05 V for a whole film of its oxide, with fixed charge taken out (Adachi et al., ECS Transactions 11(4), 157, 2007).", "limits": "There is no silicon channel, gate metal or fixed charge, and the layer was put at the interface by hand. The potentials have no explicit long-range electrostatics. PET-MAD's energies favour large dipoles more than r²SCAN's do, so it probably exaggerates differences between layers. The slab's free faces can set its gap. The melt's height is fixed by an assumed volume for each oxide, which the added thickness mostly repeats.", "note": "This is one small glass. Its step scatters from glass to glass by 0.6 to 1.2 V, depending on the layer, so only the mean of many is a prediction. A state's shares are as the DFT code divides it among the atoms, and another division would give other shares.", "zero_of_the_shifts": "The blank only adds HfO₂ to HfO₂, which should shift nothing, yet its vacuum step lies 0.26 ± 0.05 V from that of the stack with no layer, for an unknown cause. So the zero of these shifts is unsure by about that much, and those from the blank were mostly more negative than the measured ones.", "threshold_shift_of_all_cells_V": {"mean": -0.496, "standard_error": 0.076, "cells": 128, "mean_from_the_stack_with_no_layer": -0.231}, "r2SCAN": {"vacuum_step_hafnia_less_silica_eV": -2.168, "slab_gap_eV": 3.59, "highest_filled_state_shares": {"O": 0.94, "Si": 0.04, "Hf": 0.0, "Ca": 0.02, "Sc": 0.0}, "lowest_empty_state_shares": {"O": 0.4, "Si": 0.0, "Hf": 0.6, "Ca": 0.0, "Sc": 0.0}, "threshold_shift_V": 0.542, "largest_force_left_eV_per_angstrom": 0.089, "dopants": {"Ca": {"effective_coordination_number": 5.15, "oxygen_bond_angstrom": 2.34, "share_of_its_oxygens_on_Si": 0.64, "share_of_its_oxygens_on_Hf": 0.41}, "Sc": {"effective_coordination_number": 4.62, "oxygen_bond_angstrom": 2.067, "share_of_its_oxygens_on_Si": 0.71, "share_of_its_oxygens_on_Hf": 0.24}}, "Si_O_Si_bridges": 40, "oxygens_on_one_Si": 16, "O_O_bonds": 0}, "structure_from_the_learned_potentials": {"cell_angstrom": [10.5, 10.5, 29.0], "elements": "O Si O O O O O O O O O O O Si Si Si O O Si Si O O O O Si Si O Si Si O Si O Si O O O O Si O Si Si O O O Si O O O O O Si O O O O O O O Si O Si O Si O O Si Si Si Si O O O O Hf O O O Hf O O O Hf O O Hf O O Hf Hf O O Hf O O O O Hf O O O O Hf Hf O Hf O Hf Hf O Hf O O O Hf O O Hf O O Hf O O O Hf Hf O Hf O O O O Hf Hf O O Hf O O O O O Hf O O Ca Sc Sc Ca O O O O O Ca O O O Ca O Sc O Sc", "tags": "100110001110111100110010000011100110110001111101011010011110000111001100121121222111221122211111122121222221211212221121221121112212211221112221111111111111111111", "positions_angstrom": [[9.958, 10.414, 12.408], [8.002, 7.991, 6.315], [7.133, 3.147, 7.686], [7.833, 6.584, 9.779], [6.95, 3.826, 12.305], [8.863, 3.274, 5.778], [6.727, 7.056, 5.928], [1.797, 2.548, 8.765], [9.431, 6.421, 15.258], [2.775, 5.283, 11.224], [1.083, 5.452, 13.216], [3.029, 1.208, 6.851], [1.221, 8.704, 11.522], [6.986, 0.102, 13.766], [7.231, 2.31, 11.704], [2.623, 5.733, 12.766], [7.755, 9.486, 5.653], [6.931, 1.698, 5.429], [7.05, 4.376, 13.867], [2.664, 8.879, 12.283], [6.109, 5.636, 8.061], [7.339, 0.576, 7.789], [10.494, 3.954, 10.207], [2.779, 5.827, 8.667], [5.842, 5.8, 6.474], [6.678, 1.872, 8.556], [9.803, 2.257, 8.234], [6.895, 0.259, 6.231], [4.284, 8.884, 9.814], [0.436, 4.24, 15.672], [9.433, 4.851, 15.588], [10.271, 7.116, 8.446], [10.006, 3.238, 6.915], [2.34, 9.615, 13.687], [3.416, 4.826, 13.841], [5.298, 10.439, 6.233], [5.738, 8.136, 9.582], [4.986, 10.014, 16.134], [10.113, 4.796, 7.361], [2.876, 5.554, 7.067], [8.895, 7.682, 9.104], [6.888, 2.116, 10.14], [5.799, 4.503, 17.817], [6.499, 1.198, 12.628], [10.116, 8.912, 11.764], [8.816, 2.214, 11.856], [8.03, 8.326, 7.9], [5.098, 5.787, 10.304], [1.516, 6.285, 6.482], [7.064, 9.101, 13.278], [10.256, 1.456, 11.991], [4.183, 9.732, 8.399], [5.771, 9.833, 17.582], [0.881, 2.665, 6.266], [4.234, 6.1, 6.343], [9.34, 8.658, 10.341], [2.99, 7.332, 12.878], [3.853, 9.564, 11.302], [3.505, 6.087, 10.053], [3.01, 3.944, 6.873], [10.464, 6.344, 7.022], [6.355, 4.455, 5.659], [4.367, 0.51, 7.436], [6.054, 3.554, 14.817], [0.372, 1.327, 10.506], [6.234, 6.563, 9.419], [2.219, 2.569, 7.185], [7.271, 3.165, 6.073], [0.343, 2.602, 9.483], [3.237, 7.679, 10.018], [9.401, 7.14, 6.016], [5.075, 1.674, 8.339], [9.27, 9.74, 17.934], [9.222, 10.07, 23.143], [4.073, 1.938, 19.942], [0.495, 9.93, 19.637], [5.722, 8.606, 21.75], [9.285, 5.901, 19.445], [2.222, 0.829, 21.563], [2.223, 3.355, 21.751], [7.472, 0.863, 23.519], [7.524, 8.455, 18.027], [2.316, 2.104, 18.102], [8.635, 4.152, 14.29], [7.471, 7.488, 22.039], [3.97, 6.114, 23.511], [8.721, 4.389, 17.004], [4.065, 3.111, 18.144], [2.222, 10.072, 23.144], [3.973, 8.922, 23.571], [9.22, 0.824, 21.56], [5.745, 0.578, 19.444], [7.438, 7.179, 19.852], [3.878, 0.692, 16.324], [7.841, 8.763, 16.018], [7.503, 1.996, 19.887], [9.392, 0.128, 16.071], [3.972, 0.864, 23.514], [2.222, 8.604, 21.752], [3.989, 7.187, 19.875], [5.723, 6.08, 21.558], [2.118, 5.902, 19.484], [3.972, 2.239, 22.044], [9.222, 3.35, 21.755], [5.722, 4.823, 23.14], [7.469, 3.674, 23.569], [3.97, 7.49, 22.041], [7.426, 3.224, 18.139], [7.471, 8.922, 23.566], [3.889, 8.426, 18.176], [2.804, 1.848, 14.268], [0.473, 3.671, 23.569], [7.644, 4.67, 19.535], [5.723, 10.073, 23.143], [9.224, 8.601, 21.751], [0.469, 6.112, 23.519], [9.234, 0.642, 19.478], [0.493, 7.255, 19.925], [9.225, 6.073, 21.558], [2.21, 0.644, 19.436], [2.216, 6.078, 21.561], [3.972, 3.673, 23.569], [7.412, 9.905, 19.54], [0.514, 8.563, 18.122], [0.471, 7.484, 22.045], [3.752, 4.723, 19.304], [5.77, 5.868, 19.385], [2.236, 9.714, 17.855], [0.472, 8.921, 23.571], [7.471, 6.115, 23.511], [5.788, 1.97, 17.913], [2.222, 4.822, 23.143], [7.471, 2.236, 22.045], [9.263, 7.235, 17.989], [5.724, 7.238, 17.904], [0.472, 2.236, 22.043], [5.722, 3.356, 21.749], [0.348, 1.919, 19.874], [0.518, 2.524, 12.929], [8.857, 1.687, 17.651], [5.724, 0.83, 21.562], [9.222, 4.821, 23.143], [0.47, 0.861, 23.515], [5.75, 0.245, 14.887], [4.882, 5.453, 15.596], [2.071, 0.196, 15.371], [1.678, 3.478, 14.259], [0.352, 2.974, 17.582], [4.047, 9.922, 19.562], [0.467, 1.291, 15.843], [9.612, 7.898, 12.942], [6.739, 5.96, 14.098], [4.208, 8.602, 16.055], [9.812, 4.528, 12.084], [2.214, 7.144, 17.884], [8.275, 0.682, 14.548], [0.479, 4.815, 19.05], [0.793, 7.484, 14.45], [0.391, 9.144, 15.999], [7.976, 7.653, 14.304], [3.682, 3.61, 16.256], [4.512, 2.218, 15.043]]}, "structure_after_r2SCAN": {"cell_angstrom": [10.5, 10.5, 29.0], "elements": "O Si O O O O O O O O O O O Si Si Si O O Si Si O O O O Si Si O Si Si O Si O Si O O O O Si O Si Si O O O Si O O O O O Si O O O O O O O Si O Si O Si O O Si Si Si Si O O O O Hf O O O Hf O O O Hf O O Hf O O Hf Hf O O Hf O O O O Hf O O O O Hf Hf O Hf O Hf Hf O Hf O O O Hf O O Hf O O Hf O O O Hf Hf O Hf O O O O Hf Hf O O Hf O O O O O Hf O O Ca Sc Sc Ca O O O O O Ca O O O Ca O Sc O Sc", "tags": "100110001110111100110010000011100110110001111101011010011110000111001100121121222111221122211111122121222221211212221121221121112212211221112221111111111111111111", "positions_angstrom": [[10.041, 10.378, 12.414], [8.002, 7.991, 6.315], [7.133, 3.147, 7.686], [7.849, 6.582, 9.79], [6.978, 3.798, 12.252], [8.863, 3.274, 5.778], [6.727, 7.056, 5.928], [1.797, 2.548, 8.765], [9.456, 6.38, 15.105], [2.792, 5.226, 11.164], [1.142, 5.398, 13.178], [3.029, 1.208, 6.851], [1.248, 8.665, 11.435], [6.964, 0.025, 13.594], [7.249, 2.284, 11.669], [2.667, 5.682, 12.698], [7.755, 9.486, 5.653], [6.931, 1.698, 5.429], [7.077, 4.31, 13.814], [2.686, 8.828, 12.207], [6.109, 5.636, 8.061], [7.339, 0.576, 7.789], [10.494, 3.923, 10.21], [2.779, 5.827, 8.667], [5.842, 5.8, 6.474], [6.678, 1.872, 8.556], [9.803, 2.257, 8.234], [6.895, 0.259, 6.231], [4.309, 8.877, 9.795], [0.467, 4.222, 15.599], [9.468, 4.829, 15.492], [10.271, 7.116, 8.446], [10.006, 3.238, 6.915], [2.328, 9.525, 13.621], [3.491, 4.772, 13.737], [5.298, 10.439, 6.233], [5.762, 8.133, 9.565], [4.952, 9.904, 15.936], [10.113, 4.796, 7.361], [2.876, 5.554, 7.067], [8.895, 7.682, 9.104], [6.915, 2.12, 10.115], [5.751, 4.402, 17.604], [6.444, 1.179, 12.538], [10.153, 8.9, 11.702], [8.819, 2.134, 11.863], [8.03, 8.326, 7.9], [5.131, 5.78, 10.311], [1.516, 6.285, 6.482], [7.112, 9.051, 13.057], [10.285, 1.43, 11.977], [4.183, 9.732, 8.399], [5.739, 9.727, 17.378], [0.881, 2.665, 6.266], [4.234, 6.1, 6.343], [9.342, 8.7, 10.299], [3.024, 7.282, 12.797], [3.88, 9.56, 11.275], [3.541, 6.063, 10.031], [3.01, 3.944, 6.873], [10.464, 6.344, 7.022], [6.355, 4.455, 5.659], [4.367, 0.51, 7.436], [6.099, 3.471, 14.767], [0.376, 1.298, 10.484], [6.252, 6.561, 9.414], [2.219, 2.569, 7.185], [7.271, 3.165, 6.073], [0.344, 2.581, 9.474], [3.282, 7.656, 10.022], [9.401, 7.14, 6.016], [5.075, 1.674, 8.339], [9.2, 9.647, 17.718], [9.17, 9.946, 22.903], [4.032, 1.832, 19.702], [0.44, 9.824, 19.405], [5.67, 8.483, 21.51], [9.224, 5.777, 19.196], [2.17, 0.706, 21.323], [2.171, 3.231, 21.512], [7.421, 0.74, 23.279], [7.471, 8.357, 17.808], [2.272, 1.986, 17.874], [8.659, 4.086, 14.232], [7.419, 7.364, 21.8], [3.918, 5.99, 23.271], [8.735, 4.382, 16.911], [4.018, 2.996, 17.902], [2.171, 9.948, 22.905], [3.921, 8.798, 23.331], [9.168, 0.7, 21.32], [5.7, 0.478, 19.207], [7.38, 7.067, 19.613], [3.888, 0.615, 16.158], [7.762, 8.66, 15.819], [7.447, 1.892, 19.656], [9.372, 0.1, 15.89], [3.92, 0.74, 23.275], [2.17, 8.481, 21.512], [3.931, 7.08, 19.645], [5.671, 5.957, 21.318], [2.055, 5.802, 19.247], [3.92, 2.115, 21.804], [9.17, 3.226, 21.515], [5.67, 4.7, 22.9], [7.417, 3.55, 23.33], [3.919, 7.366, 21.802], [7.38, 3.136, 17.923], [7.419, 8.798, 23.327], [3.823, 8.323, 17.957], [2.815, 1.75, 14.108], [0.422, 3.547, 23.33], [7.57, 4.557, 19.348], [5.671, 9.949, 22.903], [9.172, 8.477, 21.512], [0.418, 5.988, 23.28], [9.174, 0.533, 19.252], [0.434, 7.149, 19.692], [9.174, 5.95, 21.319], [2.162, 0.533, 19.2], [2.164, 5.954, 21.321], [3.921, 3.55, 23.33], [7.362, 9.802, 19.335], [0.444, 8.467, 17.893], [0.42, 7.361, 21.805], [3.68, 4.622, 19.036], [5.71, 5.765, 19.157], [2.186, 9.628, 17.621], [0.421, 8.797, 23.331], [7.42, 5.991, 23.271], [5.758, 1.873, 17.674], [2.17, 4.698, 22.903], [7.419, 2.113, 21.805], [9.213, 7.146, 17.773], [5.658, 7.119, 17.667], [0.421, 2.112, 21.804], [5.67, 3.232, 21.509], [0.3, 1.808, 19.644], [0.531, 2.522, 12.897], [8.811, 1.605, 17.438], [5.673, 0.706, 21.323], [9.17, 4.698, 22.904], [0.418, 0.738, 23.275], [5.703, 0.1, 14.679], [4.895, 5.391, 15.485], [2.051, 0.14, 15.26], [1.755, 3.438, 14.214], [0.311, 2.882, 17.431], [4.001, 9.815, 19.334], [0.441, 1.255, 15.69], [9.644, 7.838, 12.828], [6.751, 5.89, 14.015], [4.153, 8.507, 15.86], [9.839, 4.512, 12.072], [2.149, 7.051, 17.646], [8.211, 0.64, 14.412], [0.432, 4.706, 18.862], [0.824, 7.454, 14.311], [0.335, 9.098, 15.82], [7.982, 7.585, 14.123], [3.62, 3.499, 16.028], [4.542, 2.099, 14.831]]}, "run_times": ["melt and quench of 2 cells with the learned potential PET-MAD, 64 runs (162 atoms): 2,606 to 8,072 s each on 4 vCPUs (AMD EPYC, Intel Xeon).", "r²SCAN relaxation, 128 runs (162 atoms): 84 to 991 s each on 16 vCPUs (AMD EPYC, Intel Xeon).", "HSE06 single point, 4 runs (162 atoms): 425 to 813 s each on 16 vCPUs (AMD EPYC, Intel Xeon)."]}